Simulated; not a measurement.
{"formula": "DyBi2O4Cl", "space_group": "P4/mmm", "property": "Seebeck coefficient against doping and temperature", "of": {"carriers": "holes"}, "method": {"name": "Boltzmann equation at a constant relaxation time, on HSE06's bands without spin–orbit coupling, as our own script fitted them to its levels and r²SCAN's", "program": "Our DFT code and BoltzTraP2 26.3.1", "known_error": "In our only tests with gaps over 1 eV in r²SCAN, on three oxides and TiCoSb, whose gaps reach 2.2 eV, it fell short of all 14 measured coefficients, typically by a third. Those tests were with spin–orbit coupling. Our checks add no k-points between the lines that a note describes, so a value can occasionally be off by several times what they show, above all where many bands cross near an edge, as in a supercell."}, "notes": ["Each mass is that of one parabolic band with as many holes and the same conductivity or Seebeck coefficient.", "The values without an axis are for grains of all orientations side by side.", "While one sign of carrier conducts, the coefficient depends on how the relaxation time changes with energy, and not on its length. The second set of values has scattering in proportion to the density of states, which in doped crystals missed measurements by more, nearly always falling short, and sometimes had the wrong sign.", "Doping only moves the Fermi level in the static crystal's bands, which is crude at 10²¹ per cm³. Phonon drag and polarons are left out, and whether the crystal can be so doped or so heated isn't calculated.", "The remaining notes are on the crystal's structure and ground state.", "Dy is calculated as trivalent, with its 4f electrons held in the core, so their moment and levels are left out. Its PAW file is pslibrary's, regenerated with an added f projector that was set by agreement with VASP.", "The gap in r²SCAN is typically 20 to 30% too narrow, by our tests.", "With spin–orbit coupling a gap in r²SCAN is usually too narrow, so it needn't be nearer the real one than the gap without.", "The ground state's values with spin–orbit coupling are our DFT code's without it, plus the changes that VASP finds in r²SCAN, since our DFT code can't add it with our PAW files that hold 4f electrons in the core."], "caution": "Some of these results are doubtful; see the notes after them.", "values": {"net_doping_per_cm3": [1e+18, 1e+19, 1e+20, 1e+21], "seebeck_coefficient_microvolt_per_K": {"300 K": [565, 368, 181, 65], "600 K": [667, 469, 276, 124], "900 K": [733, 535, 339, 164]}, "seebeck_coefficient_with_scattering_by_density_of_states_microvolt_per_K": {"300 K": [517, 320, 137, -1], "600 K": [600, 402, 208, 43], "900 K": [658, 459, 264, 93]}, "seebeck_coefficient_by_axis_microvolt_per_K": {"a": {"300 K": [563, 366, 179, 64], "600 K": [666, 469, 276, 126], "900 K": [735, 537, 342, 169]}, "c": {"300 K": [570, 372, 185, 67], "600 K": [669, 471, 278, 119], "900 K": [727, 529, 333, 152]}}, "conductivity_over_relaxation_time_1e18_per_ohm_m_s": {"300 K": [0.029, 0.29, 2.9, 24], "600 K": [0.026, 0.26, 2.5, 21], "900 K": [0.022, 0.22, 2.1, 18]}, "conductivity_over_relaxation_time_by_axis_1e18_per_ohm_m_s": {"a": {"300 K": [0.033, 0.33, 3.2, 26], "600 K": [0.028, 0.28, 2.8, 23], "900 K": [0.024, 0.24, 2.3, 20]}, "c": {"300 K": [0.023, 0.23, 2.3, 20], "600 K": [0.021, 0.21, 2.1, 17], "900 K": [0.018, 0.18, 1.7, 15]}}, "fermi_level_below_the_valence_band_top_eV": {"300 K": [-0.1, -0.04, 0.03, 0.18], "600 K": [-0.27, -0.15, -0.02, 0.15], "900 K": [-0.47, -0.29, -0.1, 0.11]}, "conductivity_mass_in_electron_masses": {"300 K": [0.96, 0.96, 0.97, 1.2], "600 K": [1.1, 1.1, 1.1, 1.3], "900 K": [1.3, 1.3, 1.3, 1.5]}, "seebeck_mass_in_electron_masses": {"300 K": [1.7, 1.7, 1.7, 2.2], "600 K": [1.9, 1.9, 2.0, 2.3], "900 K": [2.1, 2.1, 2.2, 2.3]}, "highest_power_factor_over_relaxation_time_1e10_W_per_m_K2_s": {"300 K": null, "600 K": 32, "900 K": 50}, "doping_at_that_power_factor_per_cm3": {"300 K": null, "600 K": 1e+21, "900 K": 1e+21}, "seebeck_coefficient_at_that_power_factor_microvolt_per_K": {"300 K": null, "600 K": 124, "900 K": 164}, "with_a_coefficient_of_at_least_100_microvolt_per_K": {"highest_power_factor_over_relaxation_time_1e10_W_per_m_K2_s": {"300 K": 10}, "doping_at_that_power_factor_per_cm3": {"300 K": 2e+20}, "seebeck_coefficient_at_that_power_factor_microvolt_per_K": {"300 K": 137}}, "gap_of_these_bands_eV": 2.41}, "structure": {"cell": {"a": 3.858, "c": 8.976}, "sites": [["Dy", "1a", 0, 0, 0], ["Bi", "2h", 0.5, 0.5, 0.2771], ["O", "4i", 0, 0.5, 0.1534], ["Cl", "1b", 0, 0, 0.5]], "relaxed_in": "r²SCAN", "starting_structure": "a measured one from the Crystallography Open Database"}, "ground_state": {"method": "r²SCAN", "program": "our DFT code", "energy_above_hull_meV_per_atom": 0, "magnetic_order_without_4f_moments": "none"}, "notes_on_the_results": {"notes": ["The bands are r²SCAN's, corrected by a fit to HSE06's own levels at 60 k-points. Near the edges the fit misses a point that is left out of it by about 3 meV, on average.", "The bands have a gap of 2.41 eV, against a gap of 1.88 eV in r²SCAN. The 4f electrons of Dy are held in the core. That leaves out their moments, which would scatter the carriers, and their levels, which may lie in the gap and trap them.", "Within 0.3 eV of their top, the valence bands have maxima at R (2 valleys) and at a point near k = (0.21, 0, 0) (4 valleys, 0.21 eV lower). Here k is in the reciprocal axes of the conventional cell. Valleys with a barrier of under 15 meV between them count as one. Where two bands cross, the interpolation can make the crossing look like a valley.", "These bands leave out spin–orbit coupling, which our DFT code can't give with the PAW files that we made to hold 4f in the core. It would change the coefficient wherever it splits or moves a band's edge. In VASP's r²SCAN, the bands have a gap of 1.71 eV with it, and a gap of 1.86 eV without.", "The sums count the calculated bands' states within 1.2 eV of the band edges, with BoltzTraP2's limit on the Fermi function's argument (fd._FD_XMAX) set to 60. For the second set, our script finds the mean squared velocity at each energy in bins of 0.005 meV, on up to eight randomly shifted k-meshes.", "BoltzTraP2 interpolated the bands from 449 k-points that symmetry leaves distinct, and misses further points near the edges by about 1 meV. The crystal's lattice planes lie up to 9.0 Å apart, so each k-point near a band edge was put on a line of 12 across the zone, at right angles to those planes. As a check, the sums were repeated with lines of half as many, and with a Fourier series that is smoother from one line to the next, each time with other random shifts. That changes the given tables of Seebeck coefficients and conductivities by 2% or less, with a coefficient's size taken as at least 86 μV/K and at most 500. Any that it changes by over 5%, or doesn't give, is null, as is an axis's coefficient wherever its conductivity is. So is any mass or power factor that rests on one, or itself changes by over 10%, or whose best doping isn't settled.", "The highest power factor is sought among the dopings of 10¹⁷ to 10²¹ per cm³ that give the coefficient the carriers' own sign, and leave the Fermi level within 0.5 eV of the gap. At 600 and 900 K it is still rising at one of those limits.", "The remaining notes are on the crystal's structure and ground state.", "The ground state's band edges weren't searched for again with spin–orbit coupling, so its gap with that may be too wide."]}, "run_times": {"this_property": ["Our DFT code, r²SCAN single point with band energies, 4 runs (8 atoms, 72 k-points): from 13 s (bands at 54 k-points) to 25 s (bands at 156 k-points) on 4 vCPUs (Intel Xeon), summing to 75 s.", "Gaussian-process model of a hybrid's correction to the bands, 3 runs: 1 to 2 s each on 4 vCPUs (AMD EPYC), summing to 4 s.", "Our DFT code, HSE06 single point with band energies, 2 runs (8 atoms, 75 k-points, light settings): 83 s (bands at 28 k-points) and 1.8 min (bands at 20 k-points) on 16 vCPUs (Intel Xeon).", "Our DFT code, r²SCAN single point with band energies, 2 runs (8 atoms, 72 k-points, bands at 134 k-points): 22 to 29 s each on 16 vCPUs (Intel Xeon).", "BoltzTraP2, band interpolation and Boltzmann transport, 3 runs (8 atoms, 5 bands): from 8 s (308 irreducible k-points) to 10 s (449 irreducible k-points) on 4 vCPUs (AMD EPYC), summing to 27 s.", "BoltzTraP2, band interpolation and search for valleys (8 atoms, 5 bands, 187 irreducible k-points): 4 s on 4 vCPUs (AMD EPYC).", "Together these used 72 vCPU-minutes."]}}